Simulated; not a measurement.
{"formula": "BiGeTe3", "space_group": "P-31m", "property": "point defect", "of": {"defect": "I on Te's site"}, "method": {"name": "r²SCAN+rVV10 supercell at one k-point, searched from several starting structures in PBEsol, corrected for its size, and set against HSE06's band edges", "program": "VASP 6.6.1, with our DFT code for the band edges and the permittivity, and pydefect 0.10.1 for the correction"}, "notes": ["Charges from +1 to −1 were calculated, in a supercell of 50 atoms whose images lie 10.3 Å apart. There, at one mean-value k-point, away from Γ, VASP relaxed twelve defect structures with PBEsol, and then, with r²SCAN+rVV10, the best at each charge that the defect held. A relaxation stops, often at its first step in the second functional, once it is predicted to gain under 4 meV more in the first or 8 meV in the second, and that gain is counted. One that runs out of steps may have up to 50 meV left. The size correction (after Kumagai and Oba) uses a static permittivity of 11 to 36 by axis, from our DFT code's perturbation theory with r²SCAN. That functional gives this crystal a direct gap of only 0.54 eV, so the permittivity is a rough one, from a coarse k-mesh that avoids the points of high symmetry.", "I₂ is taken as no richer than at 1000 K and 1 bar, and all else is at 0 K.", "Only the nearest neighbours are listed, so longer bonds may be left out.", "The remaining notes are on the crystal's structure and ground state.", "Without spin–orbit coupling, the gap in r²SCAN+rVV10 of a compound of Pb, Bi or Po can be far wider than the real one, as it is in PbTe and Bi₂Te₃.", "With spin–orbit coupling a gap in r²SCAN+rVV10 is usually too narrow, so it needn't be nearer the real one than the gap without."], "values": {"host_band_gap_eV": 0.75, "stable_charges": [1, -1], "transition_levels": [{"charges": "+1/-1", "above_valence_band_eV": 0.54, "below_conduction_band_eV": 0.21}], "formation_energy_with_fermi_level_at_valence_band_top_eV": {"+1": 0.71, "0": 1.43, "-1": 1.79}, "formation_energy_with_fermi_level_in_mid_gap_eV": 1.09, "growth_for_these_energies": {"favours_the_defect": "most", "chemical_potentials_from_elements_at_0_K_eV": {"I": -1.06, "Te": -0.18}, "in_equilibrium_with": ["elemental Ge", "I₂ gas at 1000 K and 1 bar", "solid Bi₂Te₃ from the Materials Project"]}, "capture_of_a_carrier": {"charge_before": 0, "captures": "electron", "zero_phonon_line_eV": 0.39, "relaxation_energy_eV": 0.52, "mean_phonon_energy_meV": 9, "huang_rhys_factor": 56.4, "classical_barrier_to_nonradiative_capture_eV": 0.01, "emission_peak_if_radiative_eV": null, "emission_width_at_300_K_eV": null}}, "structure": {"cell": {"a": 7.359, "c": 7.258}, "sites": [["Bi", "2c", "1/3", "2/3", 0], ["Ge", "2e", 0, 0, 0.1661], ["Te", "6k", 0.3349, 0, 0.277]], "relaxed_in": "r²SCAN+rVV10", "starting_structure": "a calculated one, made by putting other elements into a structure from the Materials Project or the Crystallography Open Database and relaxing it with the learned potential PET-OMat"}, "ground_state": {"method": "r²SCAN+rVV10", "program": "our DFT code", "energy_above_hull_meV_per_atom": 0, "magnetic_order": "none"}, "notes_on_the_results": {"notes": ["Aligned by the mean electrostatic potential, HSE06's valence-band top lies 0.13 eV below r²SCAN+rVV10's, and its conduction-band bottom 0.13 eV above r²SCAN+rVV10's, whose gap is 0.49 eV with the supercell's settings. Spin–orbit coupling is left out, and may narrow that gap by up to about 1 eV. Unless it is said below, a deep level stays put while those edges move, so its depth changes by that edge's shift.", "The level (+1/−1) takes more than one electron at once (negative U), and there the charge 0 lies 0.18 eV higher.", "At a charge of +1, it has 1 Ge at 2.68 Å, where Te had 1 Ge at 2.59 Å. At a charge of −1, it has 1 Ge at 3.07 Å and 2 Bi at 3.15 to 3.20 Å, where Te had 1 Ge at 2.59 Å and 2 Bi at 3.17 Å, and lies 0.5 Å off the site, and 2 Ge atoms have moved 0.9 to 1.0 Å off their sites.", "At a charge of 0 the defect can capture an electron from the conduction-band bottom, which frees 0.39 eV. The atoms then move, by 11.9 amu^½ Å in mass-weighted distance, and give 0.52 eV to phonons, which is more than that, so it gives off no light. Of that relaxation, 0.05 eV is the correction for the cell's size, mostly for the ions' polarisation beyond it. The motion and its forces are only those within the cell. By the forces that set off that motion, the phonons' mean energy is 9 meV, and so the Huang–Rhys factor is 56. The two states' parabolas cross 0.01 eV up, which is the classical barrier to capture without light. Any error in HSE06's gap passes into these energies. This capture is at the level (0/−1), 0.36 eV above the valence-band top and 0.39 eV below the conduction-band bottom. That isn't among the levels above, since the state at a charge of 0 misses being stable by 0.18 eV where it comes nearest. In that state, with one unpaired electron and 75% of the atoms' spin on one Ge, one I and two Te, it has 1 Ge at 2.89 Å and 2 Bi at 3.28 Å, where Te had 1 Ge at 2.59 Å and 2 Bi at 3.17 Å, and lies 0.3 Å off the site. Stiff modes rule the phonons' mean energy, so the Huang–Rhys factor is a lower bound. In our tests in GaN, this method's emission peaks were 0.15 to 0.9 eV too low."], "on_the_method": {"known_error": "Twenty donors' levels were 0.15 eV from measured ones on average, but the seven deeper than 0.1 eV were 0.4 off and the worst 1.4; formation energies were 0.5 eV off for Schottky and Frenkel pairs, nearly all in halides, and a like calculation of neutral oxygen vacancies was 0.8 eV off."}}, "run_times": {"this_property": ["Our DFT code, r²SCAN single point, 2 runs (10 atoms): 6 s (36 k-points) and 9 s (5×5×5 k-mesh) on 4 vCPUs (AMD EPYC).", "Our DFT code, r²SCAN single point with band energies (10 atoms, 81 k-points, bands at 66 k-points): 9 s on 16 vCPUs (AMD EPYC).", "Our DFT code, r²SCAN single point with band energies, 2 runs (10 atoms, 81 k-points): 10 s (bands at 22 k-points) and 10 s (bands at 21 k-points) on 4 vCPUs (AMD EPYC).", "Our DFT code, HSE06 single point with band energies (10 atoms, 4×4×4 k-mesh, bands at 1 k-point): 49 s on 16 vCPUs (AMD EPYC).", "Our DFT code, r²SCAN single point with band energies (10 atoms, 4×4×4 k-mesh, bands at 4 k-points): 7 s on 4 vCPUs (Intel Xeon Platinum 8488C).", "Our DFT code, r²SCAN DFPT permittivity and Born charges with their ground state (10 atoms, 3×3×3 k-mesh): 6.8 min on 4 vCPUs (Intel Xeon 6975P-C).", "Our DFT code, r²SCAN DFPT Γ-point phonons with their ground state (10 atoms, 3×3×3 k-mesh): 20 min on 4 vCPUs (AMD EPYC 9R45).", "pydefect, finite-size charge corrections, 20 runs: 2 to 3 s each on 4 vCPUs (AMD EPYC), summing to 48 s.", "Its runs, timed or not, include those on the perfect crystal, and any on an element, but not those behind its hull of competing phases."]}}